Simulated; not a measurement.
{"formula": "Hf2(CN2)N2", "space_group": "P-3m1", "property": "point defect", "of": {"defect": "S on N's site", "site": ["N", "2d", "1/3", "2/3", 0.6057]}, "method": {"name": "r²SCAN supercell at one k-point, searched from several starting structures in PBEsol, corrected for its size, and set against HSE06's band edges", "program": "VASP 6.6.1, with our DFT code for the band edges and the permittivity, and pydefect 0.10.1 for the correction", "known_error": "Twenty donors' levels were 0.15 eV from measured ones on average, but the seven deeper than 0.1 eV were 0.4 off and the worst 1.4; formation energies were 0.5 eV off for Schottky and Frenkel pairs, nearly all in halides, and a like calculation of neutral oxygen vacancies was 0.8 eV off."}, "notes": ["Only the nearest neighbours are listed, so longer bonds may be left out.", "The remaining notes are on the crystal's structure and ground state.", "The gap in r²SCAN is typically 20 to 30% too narrow, by our tests."], "caution": "Some of these results are doubtful; see the notes after them.", "values": {"stable_charges": null, "transition_levels": null, "formation_energy_with_fermi_level_at_valence_band_top_eV": null, "formation_energy_with_fermi_level_in_mid_gap_eV": null}, "structure": {"cell": {"a": 3.515, "c": 8.04}, "sites": [["Hf", "2d", "1/3", "2/3", 0.3358], ["C", "1a", 0, 0, 0], ["N", "2c", 0, 0, 0.1524], ["N", "2d", "1/3", "2/3", 0.6057]], "relaxed_in": "r²SCAN", "starting_structure": "a calculated one, made by putting other elements into a structure from the Materials Project or the Crystallography Open Database and relaxing it with the learned potential PET-OMat"}, "ground_state": {"method": "r²SCAN", "program": "our DFT code", "energy_above_hull_meV_per_atom": 0, "magnetic_order": "none"}, "notes_on_the_results": {"notes": ["Charges from +1 to −3 were calculated, in a supercell of 63 atoms whose images lie 10.1 Å apart. There, at one mean-value k-point, away from Γ, VASP relaxed 19 defect structures with PBEsol, and then, with r²SCAN, the best at each charge that the defect held. A relaxation stops, often at its first step in the second functional, once it is predicted to gain under 4 meV more in the first or 8 meV in the second, and that gain is counted. One that runs out of steps may have up to 50 meV left. The size correction (after Kumagai and Oba) uses a static permittivity of 16.9 to 18.3 by axis. Of two sites it is on the one that is lowest at a charge of +1, by 0.48 eV in PBEsol. Its other charges were started only there, and on another site its levels may differ.", "The band edges are HSE06's, by our DFT code, 3.5 eV apart. Aligned by the mean electrostatic potential, HSE06's valence-band top lies 0.42 eV below r²SCAN's, and its conduction-band bottom 0.32 eV above r²SCAN's, whose gap is 2.81 eV with the supercell's settings. These values leave out spin–orbit coupling, which hardly changes the ground state's gap. Unless it is said below, a deep level stays put while those edges move, so its depth changes by that edge's shift.", "The defect's levels aren't settled, since at a charge of −2 and −3 the whole cell rearranged. Started from the same rearrangement, the perfect supercell gains nothing that matters in PBEsol, so the rearrangement is the defect's own, and reaches too far for this cell.", "The study goes on without counting those runs of the defect, so none of the numbers below is settled. That leaves no calculated state at a charge of −2 and −3, though one there may be stable. It may lie far lower, so any formation energy below may be far too high, and any charge beyond those that were calculated is a guess. As the Fermi level rises through the gap, the defect's charge goes from +1 to −1. (+1/−1) lies 3.06 eV above the valence-band top and 0.49 eV below the conduction-band bottom. It takes more than one electron at once, but there the charge 0 lies 0.04 eV higher, so near that a negative U isn't shown. A missing state could only deepen the donor level.", "At a charge of +1, it has 3 Hf at 2.46 Å and 3 N at 2.79 Å, where N had 4 Hf at 2.08 to 2.17 Å and 3 N at 2.81 Å (of which 1 Hf is now 3.92 Å away), and lies 1.5 Å off the site, and 3 N atoms have moved 0.8 to 0.9 Å away from the defect's site. At a charge of −1, it has 3 Hf at 2.43 to 2.51 Å and 3 N at 2.78 to 2.84 Å, where N had 4 Hf at 2.08 to 2.17 Å and 3 N at 2.81 Å (of which 1 Hf is now 3.81 Å away), and lies 1.4 Å off the site, and 3 N atoms have moved 0.8 to 0.9 Å away from the defect's site.", "Formation energy, not settled: 3.04 eV with the Fermi level in mid-gap (1.27 eV at the valence-band top and 3.84 eV at the conduction-band bottom), with chemical potentials, counted from the elements at 0 K, of −1.39 eV for S and −0.23 eV for N, in equilibrium with elemental C, solid Hf₃N₄ from the Materials Project and solid Hf₂N₂S (structure by analogy). By these energies the crystal can't form from N₂ at 1000 K and 1 bar (−1.03 eV for N), so the growth that needs the least of that gas is taken, whether or not it is the best.", "At a charge of −1 the defect can capture a hole from the valence-band top, which frees 3.01 eV. Its luminescence isn't settled, since its levels aren't, so these numbers are only for information. The atoms then move, by 4.7 amu^½ Å in mass-weighted distance, and give 0.56 eV to phonons, so the emission peaks at 2.45 eV. Of that relaxation, 0.15 eV is the correction for the cell's size, mostly for the ions' polarisation beyond it. The motion and its forces are only those within the cell. By the forces that set off that motion, the phonons' mean energy is 58 meV, and so the Huang–Rhys factor is 9.7. That makes the band 0.43 eV wide at half its height in the cold, and 0.47 eV at 300 K. The two states' parabolas cross 2.7 eV up, which is the classical barrier to capture without light. Any error in HSE06's gap passes into these energies. This capture is at the level (0/−1), 3.01 eV above the valence-band top and 0.53 eV below the conduction-band bottom. That isn't among the levels above, since the state at a charge of 0 misses being stable by 0.04 eV where it comes nearest. In that state, with one unpaired electron, it has 3 Hf at 2.45 to 2.48 Å and 3 N at 2.81 Å, where N had 4 Hf at 2.08 to 2.17 Å and 3 N at 2.81 Å (of which 1 Hf is now 3.88 Å away), and lies 1.5 Å off the site, and 3 N atoms have moved 0.8 to 0.9 Å away from the defect's site.", "At a charge of −1, −2 and −3 at least one starting structure didn't settle, or rearranged the whole cell, and is left out.", "These further numbers aren't settled. States at a charge of −2 and −3 aren't counted, since the whole cell rearranged. If they are counted, then by r²SCAN's own states, at +1, 0, −1, −2 and −3, (−1/−2) lies 0.04 eV below the conduction-band bottom, and the uncounted state at a charge of −3 misses being stable by 0.10 eV."]}, "run_times": {"this_property": ["Our DFT code, r²SCAN single point (7 atoms, 144 k-points): 6 s on 4 vCPUs (AMD EPYC).", "Our DFT code, HSE06 single point with band energies (7 atoms, 144 k-points, bands at 1 k-point): 23 s on 16 vCPUs (AMD EPYC).", "Our DFT code, r²SCAN single point with band energies (7 atoms, 243 k-points, bands at 4 k-points): 6 s on 4 vCPUs (AMD EPYC).", "Our DFT code, r²SCAN DFPT Γ-point phonons, permittivity and Born charges with their ground state (7 atoms, 144 k-points, further k-points of its own for the field's response): 16 s on 16 vCPUs (AMD EPYC).", "pydefect, finite-size charge corrections, 26 runs: 2 to 3 s each on 4 vCPUs, summing to 64 s.", "Its runs, timed or not, include those on the perfect crystal, and any on an element, but not those behind its hull of competing phases."]}}